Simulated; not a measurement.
{"formula": "NiTi4S8", "space_group": "C2/m", "property": "band gap", "method": {"name": "HSE06, without phonons or spin–orbit coupling", "program": "dft", "known_error": "In our tests HSE06 left no gap in two magnets that are measured to have one of about 1 eV or more."}, "notes": ["The calculation keeps the crystal's symmetry, so it could miss a gap that needs orbitals or charges to order, or atoms to pair.", "The remaining notes are on the crystal's structure and ground state.", "Without a U, r²SCAN can turn an insulating sulfide or selenide with moments into a metal, as r²SCAN did GaV₄S₈ in our tests, though most such metals had no gap in HSE06 either.", "r²SCAN can give a metal moments that are too large, or that the real one lacks, and can choose the wrong order."], "caution": "Some of these results are doubtful; see the notes after them.", "structure": {"cell": {"a": 11.406, "b": 6.829, "c": 8.161, "beta": 133.81}, "sites": [["Ni", "2a", 0, 0, 0], ["Ti", "4h", 0, 0.2585, 0.5], ["Ti", "4i", 0.2598, 0, 0.0029], ["S", "4i", 0.0334, 0, 0.3258], ["S", "4i", 0.4551, 0, 0.6643], ["S", "8j", 0.2066, 0.2446, 0.1669]], "relaxed_in": "r²SCAN", "starting_structure": "a calculated one from the Materials Project"}, "values": {"band_gap_eV": 0.0}, "ground_state": {"method": "r²SCAN", "program": "dft", "energy_above_hull_meV_per_atom": 0, "band_gap_eV": 0.0, "magnetic_order": "antiferromagnetic"}, "notes_on_the_results": {"notes": ["The bands touch, cross or nearly do, so any gap is under 0.05 eV.", "The band edges aren't followed once the gap has closed, so how far the bands overlap or have crossed is unknown.", "HSE06's state is the lower of two that were found with the d or f orbitals filled differently, by 1 meV per atom."]}, "run_times": {"this_property": ["HSE06 single point with band energies, 2 runs (26 atoms, 32 k-points, bands at 7 k-points, spin-polarised): 20 to 42 min each on 32 vCPUs (Intel Xeon).", "PBEsol+U single point, 2 runs (26 atoms, 9 k-points, spin-polarised): 43 to 64 s each on 4 vCPUs (Intel Xeon).", "PBEsol+U search for the lowest filling of the orbitals (26 atoms, 9 k-points, spin-polarised, light settings): 12 min on 4 vCPUs (Intel Xeon).", "Together these used 34 vCPU-hours."]}}